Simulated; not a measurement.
{"material": "monolayer ZrS₂ on ZrC(100)", "family": "contacts to monolayer semiconductors", "design": {"channel": "ZrS2", "contact": "ZrC", "face": null}, "system": "monolayer ZrS₂ on ZrC(100)", "channel": "ZrS₂", "contact": "ZrC", "contact_structure": "rock salt", "contact_face": "(100)", "method": "One unstrained sheet on a slab of the contact, relaxed in r²SCAN+rVV10 by our DFT code, with 0.1 eV of Gaussian smearing, from a structure that the learned potential PET-MAD had chosen and relaxed. The Fermi level and the electrostatic potential are from r²SCAN+rVV10 single points in our DFT code. The work of separation is from r²SCAN+rVV10 single points on the whole and its two parts, in our DFT code. The free sheet's HSE06 band edges, from our DFT code, with corrections for spin–orbit coupling and the k-mesh from r²SCAN+rVV10 in VASP 6.6.1 (our patched build), are placed by the electrostatic potential at the sheet's innermost atoms. The values are the cells' weighted mean. The sheet can shift the work function even of this contact's underside, so that is taken from a single point on each bare slab, with the contact's atoms left in place, in r²SCAN+rVV10 in our DFT code. The change in the vacuum level is counted from that bare underside too, so it includes any change that the sheet makes by moving the contact's top atoms.", "check_against_measurements": {"summary": "Against published spectra of 18 monolayers on clean conductors (such as those of Bruix et al.), hole barriers were 0.20 eV off (root mean square, and 0.64 at worst), and the change from one channel to another 0.13 eV off, while three monolayer transistors' electron barriers (Xing et al. and Liu et al.) were 0.16 to 0.63 eV under the calculated ones. The change from one contact to another is much less sure: in those spectra it was 0.23 eV off, no better than predicting no change (0.20), and in devices, mostly of thicker flakes that were calculated as one sheet, it was 0.34 eV off against 0.42, a gain that rests on one laboratory's series, with only 5 of 14 large calculated changes measured at half their size or more. One more measured contact gave no result, as its relaxation didn't settle. A later comparison, with one spectrum each of MoSSe, WSSe, PtTe₂, phosphorene, arsenene and PbI₂ (such as that of Sakano et al.), was worse: their hole barriers were 0.38 eV off (0.73 for phosphorene), and a change of channel 0.41 eV, against 0.73 for predicting none. Beyond those, only the dichalcogenides of Mo and W, PtSe₂, InSe and GaSe were compared. The other properties, the metallic compounds and most of the other contacts weren't.", "properties": {"electron barrier": {"bar": "missed, with an error of 0.23 eV in a change of contact in spectra, against 0.20 for predicting no change, though it met the bar in devices and, over all the spectra, for a change of channel", "least_change_taken_as_resolved": "0.45 eV"}, "hole barrier": {"bar": "missed, with an error of 0.23 eV in a change of contact in spectra, against 0.20 for predicting no change, though it met the bar in devices and, over all the spectra, for a change of channel", "least_change_taken_as_resolved": "0.45 eV"}}, "failed": {"a barrier's change between two contacts, against spectra": "an error in a change of 0.23 eV, against a bar of 0.40 and 0.20 for predicting no change, though it beat that against devices"}}, "limits": "This is an ideal, clean and static contact to an undoped sheet, unlike a metal that is evaporated straight onto one. The free sheet's edges are moved rigidly, which leaves out the contact's screening of the gap and the mixing of their states. Barriers read from transistors can be far lower. Only pure Fe, Co and Ni have spin, and no charge density wave is looked for, though a contact's free top layer can relax into one. A thin slab's work function and the change in its vacuum level swing with its thickness, and the sheet can settle differently on each slab. Here the two slabs' changes are 0.12 eV apart (3.0% of the work function).", "caution": "Some of these results are doubtful; see the notes after them.", "definitions": "The electron barrier is the sheet's conduction edge less the Fermi level, and the hole barrier the Fermi level less its valence edge. The spacing is between the two facing planes of atoms. The work of separation parts the two without letting either relax.", "free_sheet": {"structure": "1T", "lattice_A": [3.678, 3.678], "ionisation_energy_eV": 7.059, "electron_affinity_eV": 5.073}, "values": {"electron_barrier_eV": 0.268, "hole_barrier_eV": 1.718, "work_function_of_slab_underside_eV": 3.793, "vacuum_level_change_on_adding_sheet_eV": 1.403, "rigid_work_of_separation_J_per_m2": 1.057, "spacing_between_outer_planes_A": 2.819}, "cells": [{"contact_thickness": "4 planes", "contact_strains": [-0.0322, -0.0422], "area_A2": 82.01, "weight": 0.5, "values": {"electron_barrier_eV": 0.265, "hole_barrier_eV": 1.721, "work_function_of_slab_underside_eV": 3.733, "vacuum_level_change_on_adding_sheet_eV": 1.46, "rigid_work_of_separation_J_per_m2": 1.07, "spacing_between_outer_planes_A": 2.821}, "largest_force_eV_per_A": 0.005, "structure_from_learned_potential": {"cell_A": [[-0.0, 6.371, 0.0], [-12.873, -3.185, 0.0], [0.0, 0.0, 26.95]], "symbols": ["Zr", "S", "S", "Zr", "S", "S", "Zr", "S", "S", "Zr", "S", "S", "Zr", "S", "S", "Zr", "S", "S", "Zr", "S", "S", "Zr", "Zr", "Zr", "Zr", "Zr", "Zr", "Zr", "Zr", "C", "C", "C", "C", "C", "C", "C", "C", "Zr", "Zr", "Zr", "Zr", "Zr", "Zr", "Zr", "Zr", "C", "C", "C", "C", "C", "C", "C", "C", "Zr", "Zr", "Zr", "Zr", "Zr", "Zr", "Zr", "Zr", "C", "C", "C", "C", "C", "C", "C", "C", "Zr", "Zr", "Zr", "Zr", "Zr", "Zr", "Zr", "Zr", "C", "C", "C", "C", "C", "C", "C", "C"], "positions_A": [[-19.349, 2.152, 18.491], [-19.351, 4.253, 19.95], [-17.499, 3.217, 17.012], [-15.681, 2.151, 18.497], [-15.663, 4.259, 19.944], [-13.798, 3.213, 17.014], [-17.51, 5.33, 18.546], [-17.515, 7.47, 19.939], [-15.701, 6.382, 17.028], [-12.003, 2.147, 18.523], [-11.983, 4.273, 19.941], [-10.12, 3.2, 17.027], [-13.825, 5.332, 18.527], [-13.846, 7.461, 19.939], [-12.028, 6.396, 17.016], [-8.318, 2.145, 18.548], [-8.31, 4.285, 19.941], [-6.475, 3.189, 17.034], [-10.145, 5.335, 18.504], [-10.167, 7.447, 19.946], [-8.334, 6.403, 17.015], [-0.012, -0.0, 14.183], [-3.226, -0.0, 14.178], [-6.434, -0.0, 14.177], [-9.644, -0.0, 14.18], [0.014, 3.185, 14.186], [-3.209, 3.185, 14.196], [-6.436, 3.186, 14.198], [-9.662, 3.185, 14.194], [-11.264, -1.595, 14.105], [-1.61, 1.596, 14.102], [-4.828, 1.602, 14.096], [-8.044, 1.601, 14.098], [-11.261, 1.595, 14.103], [-1.607, 4.774, 14.105], [-4.826, 4.771, 14.102], [-8.046, -1.6, 14.103], [-11.264, 1.593, 11.804], [-1.609, 4.778, 11.804], [-4.828, 4.778, 11.804], [-8.046, -1.593, 11.804], [-11.264, -1.593, 11.804], [-1.609, 1.593, 11.804], [-4.828, 1.593, 11.804], [-8.046, 1.593, 11.804], [-9.655, 3.185, 11.815], [0.0, 6.371, 11.815], [-3.218, 0.0, 11.815], [-6.437, 0.0, 11.815], [-9.655, 0.0, 11.815], [0.0, 3.185, 11.815], [-3.218, 3.185, 11.815], [-6.437, 3.185, 11.815], [-9.655, 0.0, 9.434], [0.0, 3.185, 9.434], [-3.218, 3.185, 9.434], [-6.437, 3.185, 9.434], [-9.655, 3.185, 9.434], [0.0, 0.0, 9.434], [-3.218, 0.0, 9.434], [-6.437, 0.0, 9.434], [-8.046, 1.593, 9.372], [-11.264, 1.593, 9.372], [-1.609, 4.778, 9.372], [-4.828, 4.778, 9.372], [-8.046, -1.593, 9.372], [-11.264, -1.593, 9.372], [-1.609, 1.593, 9.372], [-4.828, 1.593, 9.372], [-8.046, -1.593, 7.084], [-11.264, -1.593, 7.084], [-1.609, 1.593, 7.084], [-4.828, 1.593, 7.084], [-8.046, 1.593, 7.084], [-11.264, 1.593, 7.084], [-1.609, 4.778, 7.084], [-4.828, 4.778, 7.084], [-6.437, 0.0, 7.0], [-9.655, 0.0, 7.0], [-12.873, 0.0, 7.0], [-3.218, 3.185, 7.0], [-6.437, 3.185, 7.0], [-9.655, 3.185, 7.0], [-12.873, -3.185, 7.0], [-3.218, 0.0, 7.0]]}, "structure_after_dft": {"cell_A": [[-0.0, 6.371, 0.0], [-12.873, -3.185, 0.0], [0.0, 0.0, 26.95]], "symbols": ["Zr", "S", "S", "Zr", "S", "S", "Zr", "S", "S", "Zr", "S", "S", "Zr", "S", "S", "Zr", "S", "S", "Zr", "S", "S", "Zr", "Zr", "Zr", "Zr", "Zr", "Zr", "Zr", "Zr", "C", "C", "C", "C", "C", "C", "C", "C", "Zr", "Zr", "Zr", "Zr", "Zr", "Zr", "Zr", "Zr", "C", "C", "C", "C", "C", "C", "C", "C", "Zr", "Zr", "Zr", "Zr", "Zr", "Zr", "Zr", "Zr", "C", "C", "C", "C", "C", "C", "C", "C", "Zr", "Zr", "Zr", "Zr", "Zr", "Zr", "Zr", "Zr", "C", "C", "C", "C", "C", "C", "C", "C"], "positions_A": [[-19.345, 2.157, 18.458], [-19.345, 4.261, 19.92], [-17.493, 3.227, 16.974], [-15.673, 2.153, 18.475], [-15.665, 4.266, 19.923], [-13.796, 3.221, 16.987], [-17.506, 5.34, 18.516], [-17.513, 7.472, 19.909], [-15.686, 6.394, 16.99], [-11.994, 2.149, 18.506], [-11.979, 4.278, 19.921], [-10.13, 3.21, 16.991], [-13.825, 5.335, 18.508], [-13.84, 7.465, 19.92], [-12.022, 6.405, 16.989], [-8.313, 2.153, 18.516], [-8.303, 4.286, 19.91], [-6.471, 3.204, 16.988], [-10.145, 5.337, 18.48], [-10.154, 7.453, 19.925], [-8.331, 6.412, 16.975], [-0.015, 0.001, 14.218], [-3.231, 0.0, 14.216], [-6.435, -0.0, 14.212], [-9.641, 0.0, 14.217], [0.015, 3.186, 14.217], [-3.21, 3.185, 14.21], [-6.438, 3.185, 14.206], [-9.664, 3.186, 14.212], [-11.265, -1.596, 14.118], [-1.612, 1.593, 14.115], [-4.829, 1.598, 14.109], [-8.044, 1.597, 14.11], [-11.261, 1.592, 14.116], [-1.608, 4.774, 14.117], [-4.828, 4.771, 14.114], [-8.046, -1.6, 14.115], [-11.264, 1.593, 11.818], [-1.609, 4.778, 11.818], [-4.828, 4.778, 11.818], [-8.046, -1.593, 11.818], [-11.264, -1.593, 11.818], [-1.609, 1.593, 11.818], [-4.828, 1.593, 11.818], [-8.046, 1.593, 11.818], [-9.655, 3.185, 11.803], [0.0, 6.371, 11.803], [-3.218, 0.0, 11.803], [-6.437, 0.0, 11.803], [-9.655, 0.0, 11.803], [0.0, 3.185, 11.803], [-3.218, 3.185, 11.803], [-6.437, 3.185, 11.803], [-9.655, 0.0, 9.434], [0.0, 3.185, 9.434], [-3.218, 3.185, 9.434], [-6.437, 3.185, 9.434], [-9.655, 3.185, 9.434], [0.0, 0.0, 9.434], [-3.218, 0.0, 9.434], [-6.437, 0.0, 9.434], [-8.046, 1.593, 9.382], [-11.264, 1.593, 9.382], [-1.609, 4.778, 9.382], [-4.828, 4.778, 9.382], [-8.046, -1.593, 9.382], [-11.264, -1.593, 9.382], [-1.609, 1.593, 9.382], [-4.828, 1.593, 9.382], [-8.046, -1.593, 7.086], [-11.264, -1.593, 7.086], [-1.609, 1.593, 7.086], [-4.828, 1.593, 7.086], [-8.046, 1.593, 7.086], [-11.264, 1.593, 7.086], [-1.609, 4.778, 7.086], [-4.828, 4.778, 7.086], [-6.437, 0.0, 7.029], [-9.655, 0.0, 7.029], [-12.873, 0.0, 7.029], [-3.218, 3.185, 7.029], [-6.437, 3.185, 7.029], [-9.655, 3.185, 7.029], [-12.873, -3.185, 7.029], [-3.218, 0.0, 7.029]]}}, {"contact_thickness": "5 planes", "contact_strains": [-0.0322, -0.0422], "area_A2": 82.01, "weight": 0.5, "values": {"electron_barrier_eV": 0.27, "hole_barrier_eV": 1.716, "work_function_of_slab_underside_eV": 3.854, "vacuum_level_change_on_adding_sheet_eV": 1.345, "rigid_work_of_separation_J_per_m2": 1.043, "spacing_between_outer_planes_A": 2.817}, "largest_force_eV_per_A": 0.01, "structure_from_learned_potential": {"cell_A": [[-0.0, 6.371, 0.0], [-12.873, -3.185, 0.0], [0.0, 0.0, 29.343]], "symbols": ["Zr", "S", "S", "Zr", "S", "S", "Zr", "S", "S", "Zr", "S", "S", "Zr", "S", "S", "Zr", "S", "S", "Zr", "S", "S", "Zr", "Zr", "Zr", "Zr", "Zr", "Zr", "Zr", "Zr", "C", "C", "C", "C", "C", "C", "C", "C", "Zr", "Zr", "Zr", "Zr", "Zr", "Zr", "Zr", "Zr", "C", "C", "C", "C", "C", "C", "C", "C", "Zr", "Zr", "Zr", "Zr", "Zr", "Zr", "Zr", "Zr", "C", "C", "C", "C", "C", "C", "C", "C", "Zr", "Zr", "Zr", "Zr", "Zr", "Zr", "Zr", "Zr", "C", "C", "C", "C", "C", "C", "C", "C", "Zr", "Zr", "Zr", "Zr", "Zr", "Zr", "Zr", "Zr", "C", "C", "C", "C", "C", "C", "C", "C"], "positions_A": [[-16.057, 2.152, 20.884], [-16.057, 4.253, 22.343], [-14.2, 3.217, 19.41], [-12.388, 2.15, 20.897], [-12.368, 4.262, 22.339], [-10.504, 3.211, 19.41], [-14.215, 5.33, 20.941], [-14.224, 7.47, 22.335], [-12.411, 6.385, 19.421], [-8.709, 2.147, 20.921], [-8.689, 4.276, 22.334], [-6.832, 3.198, 19.422], [-10.531, 5.332, 20.916], [-10.552, 7.458, 22.334], [-8.734, 6.398, 19.41], [-5.024, 2.145, 20.94], [-5.018, 4.285, 22.334], [-3.184, 3.189, 19.427], [-6.852, 5.336, 20.893], [-6.872, 7.445, 22.339], [-5.035, 6.403, 19.409], [-0.009, -0.001, 16.567], [-3.218, 0.0, 16.565], [-6.427, -0.001, 16.567], [-9.641, -0.0, 16.573], [0.009, 3.186, 16.584], [-3.216, 3.185, 16.587], [-6.443, 3.185, 16.584], [-9.667, 3.185, 16.573], [-11.266, -1.59, 16.499], [-1.61, 1.601, 16.494], [-4.826, 1.602, 16.493], [-8.043, 1.596, 16.498], [-11.262, 1.59, 16.501], [-1.608, 4.771, 16.499], [-4.827, 4.771, 16.498], [-8.046, -1.596, 16.501], [-11.264, 1.593, 14.191], [-1.609, 4.778, 14.191], [-4.828, 4.778, 14.191], [-8.046, -1.593, 14.191], [-11.264, -1.593, 14.191], [-1.609, 1.593, 14.191], [-4.828, 1.593, 14.191], [-8.046, 1.593, 14.191], [-9.655, 3.185, 14.208], [0.0, 6.371, 14.208], [-3.218, 0.0, 14.208], [-6.437, 0.0, 14.208], [-9.655, 0.0, 14.208], [0.0, 3.185, 14.208], [-3.218, 3.185, 14.208], [-6.437, 3.185, 14.208], [-9.655, 0.0, 11.805], [0.0, 3.185, 11.805], [-3.218, 3.185, 11.805], [-6.437, 3.185, 11.805], [-9.655, 3.185, 11.805], [0.0, 0.0, 11.805], [-3.218, 0.0, 11.805], [-6.437, 0.0, 11.805], [-8.046, 1.593, 11.782], [-11.264, 1.593, 11.782], [-1.609, 4.778, 11.782], [-4.828, 4.778, 11.782], [-8.046, -1.593, 11.782], [-11.264, -1.593, 11.782], [-1.609, 1.593, 11.782], [-4.828, 1.593, 11.782], [-8.046, -1.593, 9.438], [-11.264, -1.593, 9.438], [-1.609, 1.593, 9.438], [-4.828, 1.593, 9.438], [-8.046, 1.593, 9.438], [-11.264, 1.593, 9.438], [-1.609, 4.778, 9.438], [-4.828, 4.778, 9.438], [-6.437, 0.0, 9.386], [-9.655, 0.0, 9.386], [-12.873, 0.0, 9.386], [-3.218, 3.185, 9.386], [-6.437, 3.185, 9.386], [-9.655, 3.185, 9.386], [-12.873, -3.185, 9.386], [-3.218, 0.0, 9.386], [-6.437, 3.185, 7.09], [-9.655, 3.185, 7.09], [-12.873, 3.185, 7.09], [-3.218, 0.0, 7.09], [-6.437, 0.0, 7.09], [-9.655, 0.0, 7.09], [-12.873, 0.0, 7.09], [-3.218, 3.185, 7.09], [-4.828, 4.778, 7.0], [-8.046, -1.593, 7.0], [-11.264, -1.593, 7.0], [-1.609, 1.593, 7.0], [-4.828, 1.593, 7.0], [-8.046, 1.593, 7.0], [-11.264, 1.593, 7.0], [-1.609, 4.778, 7.0]]}, "structure_after_dft": {"cell_A": [[-0.0, 6.371, 0.0], [-12.873, -3.185, 0.0], [0.0, 0.0, 29.343]], "symbols": ["Zr", "S", "S", "Zr", "S", "S", "Zr", "S", "S", "Zr", "S", "S", "Zr", "S", "S", "Zr", "S", "S", "Zr", "S", "S", "Zr", "Zr", "Zr", "Zr", "Zr", "Zr", "Zr", "Zr", "C", "C", "C", "C", "C", "C", "C", "C", "Zr", "Zr", "Zr", "Zr", "Zr", "Zr", "Zr", "Zr", "C", "C", "C", "C", "C", "C", "C", "C", "Zr", "Zr", "Zr", "Zr", "Zr", "Zr", "Zr", "Zr", "C", "C", "C", "C", "C", "C", "C", "C", "Zr", "Zr", "Zr", "Zr", "Zr", "Zr", "Zr", "Zr", "C", "C", "C", "C", "C", "C", "C", "C", "Zr", "Zr", "Zr", "Zr", "Zr", "Zr", "Zr", "Zr", "C", "C", "C", "C", "C", "C", "C", "C"], "positions_A": [[-16.053, 2.152, 20.84], [-16.052, 4.254, 22.31], [-14.194, 3.226, 19.361], [-12.379, 2.148, 20.865], [-12.369, 4.264, 22.313], [-10.503, 3.216, 19.376], [-14.212, 5.336, 20.909], [-14.221, 7.472, 22.296], [-12.396, 6.389, 19.378], [-8.699, 2.146, 20.898], [-8.684, 4.279, 22.306], [-6.838, 3.201, 19.378], [-10.532, 5.331, 20.893], [-10.545, 7.461, 22.309], [-8.729, 6.404, 19.374], [-5.019, 2.152, 20.91], [-5.011, 4.288, 22.294], [-3.181, 3.195, 19.376], [-6.852, 5.334, 20.858], [-6.86, 7.446, 22.313], [-5.033, 6.413, 19.359], [-0.013, 0.0, 16.609], [-3.22, -0.0, 16.606], [-6.425, 0.0, 16.609], [-9.64, 0.001, 16.61], [0.009, 3.186, 16.603], [-3.218, 3.186, 16.598], [-6.445, 3.186, 16.602], [-9.669, 3.186, 16.609], [-11.266, -1.593, 16.507], [-1.611, 1.597, 16.501], [-4.826, 1.598, 16.5], [-8.044, 1.593, 16.506], [-11.264, 1.589, 16.508], [-1.61, 4.771, 16.505], [-4.827, 4.77, 16.504], [-8.046, -1.597, 16.508], [-11.264, 1.593, 14.211], [-1.609, 4.778, 14.211], [-4.828, 4.778, 14.211], [-8.046, -1.593, 14.211], [-11.264, -1.593, 14.211], [-1.609, 1.593, 14.211], [-4.828, 1.593, 14.211], [-8.046, 1.593, 14.211], [-9.655, 3.185, 14.203], [0.0, 6.371, 14.203], [-3.218, 0.0, 14.203], [-6.437, 0.0, 14.203], [-9.655, 0.0, 14.203], [0.0, 3.185, 14.203], [-3.218, 3.185, 14.203], [-6.437, 3.185, 14.203], [-9.655, 0.0, 11.82], [0.0, 3.185, 11.82], [-3.218, 3.185, 11.82], [-6.437, 3.185, 11.82], [-9.655, 3.185, 11.82], [0.0, 0.0, 11.82], [-3.218, 0.0, 11.82], [-6.437, 0.0, 11.82], [-8.046, 1.593, 11.786], [-11.264, 1.593, 11.786], [-1.609, 4.778, 11.786], [-4.828, 4.778, 11.786], [-8.046, -1.593, 11.786], [-11.264, -1.593, 11.786], [-1.609, 1.593, 11.786], [-4.828, 1.593, 11.786], [-8.046, -1.593, 9.431], [-11.264, -1.593, 9.431], [-1.609, 1.593, 9.431], [-4.828, 1.593, 9.431], [-8.046, 1.593, 9.431], [-11.264, 1.593, 9.431], [-1.609, 4.778, 9.431], [-4.828, 4.778, 9.431], [-6.437, 0.0, 9.385], [-9.655, 0.0, 9.385], [-12.873, 0.0, 9.385], [-3.218, 3.185, 9.385], [-6.437, 3.185, 9.385], [-9.655, 3.185, 9.385], [-12.873, -3.185, 9.385], [-3.218, 0.0, 9.385], [-6.437, 3.185, 7.089], [-9.655, 3.185, 7.089], [-12.873, 3.185, 7.089], [-3.218, 0.0, 7.089], [-6.437, 0.0, 7.089], [-9.655, 0.0, 7.089], [-12.873, 0.0, 7.089], [-3.218, 3.185, 7.089], [-4.828, 4.778, 7.031], [-8.046, -1.593, 7.031], [-11.264, -1.593, 7.031], [-1.609, 1.593, 7.031], [-4.828, 1.593, 7.031], [-8.046, 1.593, 7.031], [-11.264, 1.593, 7.031], [-1.609, 4.778, 7.031]]}}], "notes_on_the_results": {"notes": ["in the slab's own method the sheet's conduction edge lies at +0.07 eV from the Fermi level, so with 0.1 eV of smearing electrons enter that band and hold the Fermi level there; the electron barrier uses HSE06's edge with its spin–orbit shift, which lies at +0.19 eV from that one", "the sheet is chemically bound, by over 1 J/m², so mixed states may lie in its gap, and the barriers only say where the free sheet's edges would lie"]}, "run_times": ["starting structure from the learned potential PET-MAD, 2 runs (85 to 101 atoms): 51 to 86 s each on 16 vCPUs (AMD EPYC).", "r²SCAN+rVV10 relaxation in our DFT code (85 atoms): 220 s on 16 vCPUs (AMD EPYC).", "r²SCAN+rVV10 single point in our DFT code, 2 runs (85 to 101 atoms): 108 to 198 s each on 60 vCPUs (Intel Xeon).", "r²SCAN+rVV10 single points on the whole and its two parts in our DFT code (85 atoms): 303 s on 16 vCPUs (Intel Xeon).", "r²SCAN+rVV10 relaxation in our DFT code (101 atoms): 320 s on 60 vCPUs (AMD EPYC).", "r²SCAN+rVV10 single points on the whole and its two parts in our DFT code (101 atoms): 191 s on 60 vCPUs (Intel Xeon).", "single point in r²SCAN+rVV10, in our DFT code, 2 runs (64 to 80 atoms): 40 to 63 s each on 16 vCPUs (AMD EPYC)."]}